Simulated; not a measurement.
{"subject": "Diffusion of one Pd adatom on TiN(111), with a full layer of O in the places of the next N", "series": ["Adatoms on TiN(111), with a full layer of O in the places of the next N, in which the adatom changes"], "substrate": "The cell has Ti₄₈N₃₆O₂₄ and one adatom, in 10.35 × 10.35 Å at 120°, and is 24.7 Å high. The slab was cut from the bulk crystal, with 7 atomic layers, of which 4 are Ti. The lowest 3 are held at the bulk's places. A held layer of O covers its back. Its lattice constants are r²SCAN+rVV10's. The full, ordered layer is an idealised ending. The clean slab was relaxed in each semilocal method, also from one random shake, which found nothing lower by over 0.02 eV.", "method": {"r²SCAN+rVV10": "Plane-wave PAW in the DFT code, with a cutoff of 570 eV (the middle of a smooth one), 3 × 3 k-points centred on Γ, Gaussian smearing of 0.15 eV extrapolated to zero, and a dipole correction. Spin is collinear, with a free moment. Each site and saddle is converged to 0.03 eV/Å on DFT's own forces, and each saddle's DFT curvature along its path is negative or nearly zero, unless a doubt says otherwise. Forces had an SCF tolerance of 1e-6 eV an atom, which is looser than the default. Each energy had the default, and the program's search for lower electronic states.", "rev-vdW-DF2": "Converged in the same way in the same cell, with a cutoff of 510 eV. Its points began at r²SCAN+rVV10's, and it had no search of its own for other sites or paths.", "RPBE": "Converged in the same way in the same cell, with a cutoff of 510 eV. r²SCAN+rVV10's points didn't give its barriers, so it had a search of its own, from those paths.", "search": "The learned potential PET-MAD-S v1.6.0, corrected to this case's 13 r²SCAN+rVV10 points, proposed the structures. From 6 unlike places it found 2 sites and traced 2 paths between sites. Exchange with the surface's atoms isn't covered. Every energy here is DFT's, but which sites a saddle joins, and the stability of each point in other directions, rest on that corrected potential.", "left_out": "The energies have no zero-point or thermal part, and no spin–orbit coupling. The cell is neutral, and the surface has no defects but those named."}, "known_errors": ["Against 87 measured barriers on flat faces, mostly of metals, r²SCAN+rVV10's median error is 26% (0.08 eV), more often too high than too low, which misses our mark of 20%. Between cases that share an adatom or a substrate and differ by over 0.1 eV, it has the right order in 169 of 186 pairs, with a mean error of 47% of the mean difference. The measurements have errors too, and those of different laboratories sometimes differ severalfold. Only 9 of them aren't on metals (Ge(001), Si(001), TiO2(110), graphene), and there the median error is 31% (0.09 eV), or 26% in PBEsol.", "Against 26 measured adsorption energies of metal atoms, nearly all on metals, r²SCAN+rVV10's median error is 26% (0.53 eV; always guessing the measured median gives 15%), and it binds too strongly in 21. That misses our mark of 10%.", "A harder search from other starts, begun on another potential, was made for 19 random cases of this sort (4 slower ones, on the less symmetric faces above all, had not ended, and may do worse). It changed 1 of 18 barriers by over 0.03 eV (+0.12 eV), and 3 more had a value in only one of the searches. Rearranged structures are only met by chance, and it met one over 0.1 eV below the usual search's lowest in 4 of those cases. In one its lowest site was 0.1 eV (3%) lower.", "Thicker or wider slabs of this sort weren't tried with an adatom."], "meanings": "An adsorption energy is from the clean slab and the free atom, and is negative where the atom binds. A barrier for hopping is the highest saddle on the lowest route that was found from the adatom's lowest site to a copy of it, less that site's energy. A structure counts as rearranged, and not as a site, if an atom of the slab has left its place, or if the adatom lies over 2 Å below where it would touch the slab from above (by covalent radii).", "energies_eV": {"barrier for hopping, in the easiest direction": {"r²SCAN+rVV10": 0.125, "rev-vdW-DF2": 0.137, "RPBE": 0.106}, "adsorption energy": {"r²SCAN+rVV10": -1.826, "rev-vdW-DF2": -1.587, "RPBE": -0.852}}, "agreement_between_methods": ["The barrier for hopping spans 0.031 eV among these 3 methods, or 25% of their mean size.", "The adsorption energy spans 0.974 eV among these 3 methods, or 69% of their mean size.", "They agree on the sign of each energy that more than one of them gives."], "rates_per_second": {"about": "At 25, 100, 250 and 400 °C, for crossing one copy of that saddle from the site that its barrier counts from, by transition-state theory with no tunnelling or recrossing. Every method takes r²SCAN+rVV10's prefactors, which treat the adatom alone, on a held slab, as a quantum harmonic oscillator. The prefactors haven't been checked against measurements, and an error of 0.1 eV in a barrier changes a rate 49-fold at 25 °C and 5.6-fold at 400 °C.", "hopping, in the easiest direction": {"prefactor": "8.9e11, 8.8e11, 8.8e11, 8.8e11 (from vibrations of 1.2, 1.2 and 4.1 THz at the site, and 1.8 and 3.6 THz across the saddle)", "note": "The barrier is under 3 kT from 250 °C in r²SCAN+rVV10 and RPBE, and from 400 °C in rev-vdW-DF2. The motion is then no longer by separate hops, and the rate is only a scale.", "r²SCAN+rVV10": "6.8e9, 1.8e10, 5.5e10, 1.0e11", "rev-vdW-DF2": "4.3e9, 1.2e10, 4.2e10, 8.3e10", "RPBE": "1.4e10, 3.3e10, 8.4e10, 1.4e11", "fastest_over_slowest": "3.3, 2.6, 2, 1.7"}}, "routes_in_r²SCAN+rVV10": {"barrier for hopping, in the easiest direction": "Routes of this height span the whole plane. On the corrected potential one of them has 1 move, of 3.0 Å, and advances by (0.0, -3.0) Å."}, "sites_and_saddles_in_r²SCAN+rVV10": {"lowest site": {"nearest_neighbours_A": "3 O at 2.34, 1 Ti at 2.44", "height_over_the_clean_slab's_outermost_atom_A": 1.52, "most_displaced_atom_of_the_slab": "O, by 0.09 Å", "adatom's_Bader_charge_e": 0.39, "adatom's_Hirshfeld_moment_muB": 0.0, "change_in_the_work_function_eV": -0.81, "atoms_around_the_adatom_A": "Pd 0.00 0.00 0.00; O 1.81 0.00 -1.48; O -0.90 1.57 -1.48; O -0.90 -1.57 -1.48; Ti 0.00 0.00 -2.44; O 1.73 2.99 -1.52; O -3.45 0.00 -1.52; O 1.73 -2.99 -1.52; Ti 0.00 2.99 -2.46; Ti -2.59 1.49 -2.46; Ti 2.59 1.50 -2.46; Ti 2.59 -1.50 -2.46; Ti 0.00 -2.99 -2.46; Ti -2.59 -1.49 -2.46; N 0.86 1.49 -3.68; N -1.72 0.00 -3.68; N 0.86 -1.49 -3.68"}, "saddle of the hop": {"energy_over_the_lowest_site_eV": 0.125, "nearest_neighbours_A": "1 O at 2.21, 1 O at 2.24, 1 O at 2.30, 1 Ti at 2.71, 1 Ti at 2.77, 1 Ti at 2.82", "height_over_the_clean_slab's_outermost_atom_A": 1.3, "most_displaced_atom_of_the_slab": "O, by 0.15 Å", "adatom's_Bader_charge_e": 0.34, "adatom's_Hirshfeld_moment_muB": 0.0, "change_in_the_work_function_eV": -0.72, "adatom's_rough_share_of_the_motion_along_the_path": 0.8, "atoms_around_the_adatom_A": "Pd 0.00 0.00 0.00; O 0.86 1.59 -1.26; O 0.86 -1.65 -1.26; O -1.91 -0.03 -1.27; Ti 1.62 -0.03 -2.17; Ti -0.91 1.43 -2.19; Ti -0.92 -1.50 -2.21; N -0.06 -0.03 -3.42; O 3.39 -0.03 -1.28; O -1.79 2.96 -1.28; O -1.79 -3.02 -1.28; Ti 1.69 3.01 -2.25; Ti 1.69 -3.07 -2.24"}}, "in_the_other_searches": {"RPBE": {"lowest site": {"nearest_neighbours_A": "2 O at 2.41, 1 O at 2.42, 1 Ti at 2.61", "size_of_the_adatom's_moment_muB": 0.0}, "saddle of the easiest hop": {"nearest_neighbours_A": "1 O at 2.09, 1 Ti at 3.33", "size_of_the_adatom's_moment_muB": 0.0}}}, "clean_surface": {"work_function_eV": {"r²SCAN+rVV10": 5.64, "rev-vdW-DF2": 5.91, "RPBE": 5.61}, "top_layer's_d_band_centre_from_the_Fermi_level_eV": {"r²SCAN+rVV10": {"Ti": 0.68}}}, "free_atom": {"moment_muB": {"r²SCAN+rVV10": 0.0, "rev-vdW-DF2": 0.0, "RPBE": 0.0}}, "run_times": ["r²SCAN+rVV10 relaxation of a clean slab (108 atoms): 578 s on 16 vCPUs (AMD EPYC).", "search for sites and paths on the learned potential PET-MAD-S v1.6.0 (109 atoms): 96 s on 8 vCPUs (Intel Xeon).", "r²SCAN+rVV10 single points that steer the search in the DFT code, 3 runs (109 atoms): 239 to 952 s each on 16 vCPUs (AMD EPYC, Intel Xeon, Intel Xeon 6975P-C).", "search for sites and paths on the learned potential PET-MAD-S v1.6.0, corrected to the DFT points so far, 5 runs (109 atoms): 143 to 368 s each on 8 vCPUs (AMD EPYC).", "r²SCAN+rVV10 points that settle a minimum, and its search for lower states, in the DFT code (109 atoms): 1,060 s on 16 vCPUs (Intel Xeon).", "r²SCAN+rVV10 points that settle a saddle, and its search for lower states, in the DFT code (109 atoms): 866 s on 16 vCPUs (AMD EPYC).", "r²SCAN+rVV10 single point of a clean slab, with the search for lower states, in the DFT code (108 atoms): 621 s on 16 vCPUs (AMD EPYC).", "r²SCAN+rVV10 states of a free atom in the DFT code (1 atoms): 141 s on 8 vCPUs (AMD EPYC).", "r²SCAN+rVV10 single points for the adatom's vibrations in the DFT code, 2 runs (109 atoms): 671 to 958 s each on 16 vCPUs (Intel Xeon).", "rev-vdW-DF2 relaxation of a clean slab, 2 runs (108 atoms): 31 to 286 s each on 16 vCPUs (AMD EPYC).", "rev-vdW-DF2 single point of a clean slab, with the search for lower states, in the DFT code (108 atoms): 261 s on 16 vCPUs (AMD EPYC).", "rev-vdW-DF2 states of a free atom in the DFT code (1 atoms): 38 s on 8 vCPUs (AMD EPYC).", "rev-vdW-DF2 points that settle a minimum, and its search for lower states, in the DFT code (109 atoms): 472 s on 16 vCPUs (AMD EPYC).", "rev-vdW-DF2 points that settle a saddle, and its search for lower states, in the DFT code (109 atoms): 768 s on 16 vCPUs (AMD EPYC).", "RPBE relaxation of a clean slab, 2 runs (108 atoms): 24 to 261 s each on 16 vCPUs (AMD EPYC).", "RPBE single point of a clean slab, with the search for lower states, in the DFT code (108 atoms): 226 s on 16 vCPUs (AMD EPYC).", "RPBE states of a free atom in the DFT code (1 atoms): 17 s on 8 vCPUs (AMD EPYC).", "RPBE points that settle a minimum, and its search for lower states, in the DFT code, 2 runs (109 atoms): 297 to 593 s each on 16 vCPUs (AMD EPYC).", "RPBE points that settle a saddle, and its search for lower states, in the DFT code, 2 runs (109 atoms): 665 to 735 s each on 16 vCPUs (Intel Xeon).", "RPBE single points that steer the search in the DFT code, 2 runs (109 atoms): 48 to 188 s each on 16 vCPUs (AMD EPYC, AMD EPYC 9755)."]}